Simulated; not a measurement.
{"formula": "AuSe6Cl2", "space_group": "P-1", "property": "Bader charges", "method": {"name": "r²SCAN+rVV10, with Bader's analysis of the density", "program": "our DFT code", "known_error": "In our tests on over 100 crystals, our DFT code's and VASP's mean charges of an element differed by 0.01 e in the median, and by about 0.3 e at most, in perchlorates, where our DFT code's match a calculation with all the electrons."}, "notes": ["Sites are numbered by element in the order of the structure's list, and are given only where an element's atoms differ by 0.05 e or more.", "A Bader charge is not an oxidation state: in a salt it's usually smaller, and in an alloy it also counts how the atoms share the space.", "Our own script averages the atoms' charges, and gives any maximum of the density on a bond between two like atoms of a non-metal or metalloid to those atoms.", "The values leave out spin–orbit coupling.", "The remaining notes are on the crystal's structure and ground state.", "A non-collinear magnetic order, of which none was calculated, may be lower.", "Without a U, the gap in r²SCAN+rVV10 of a compound with moments on an open d shell can be several times too narrow.", "r²SCAN+rVV10 can choose the wrong magnetic order, or give one to a crystal that really has none."], "values": {"mean_charges_e": {"Au": 0.45, "Se": 0.1, "Cl": -0.51}, "charges_of_unlike_sites_e": {"Se1": 0.07, "Se2": 0.12, "Se3": 0.1}, "mean_basin_volumes_Å3": {"Au": 22.3, "Se": 26.4, "Cl": 28.0}}, "structure": {"cell": {"a": 4.242, "b": 7.648, "c": 7.933, "alpha": 67.97, "beta": 84.12, "gamma": 85.08}, "sites": [["Au", "1a", 0, 0, 0], ["Se", "2i", 0.051, 0.5235, 0.7645], ["Se", "2i", 0.1824, 0.7273, 0.2808], ["Se", "2i", 0.1564, 0.2254, 0.478], ["Cl", "2i", 0.4011, 0.866, 0.8318]], "relaxed_in": "r²SCAN+rVV10", "starting_structure": "a calculated one, made by putting other elements into a structure from the Materials Project or the Crystallography Open Database and relaxing it with the learned potential PET-OMat"}, "ground_state": {"method": "r²SCAN+rVV10", "program": "our DFT code", "energy_above_hull_meV_per_atom": 46, "magnetic_order": "antiferromagnetic"}, "run_times": {"this_property": ["Our DFT code, r²SCAN+rVV10 single point with Bader charges (18 atoms, 100 k-points, spin-polarised): 2.7 min on 16 vCPUs (Intel Xeon)."]}}